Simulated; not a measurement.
{"formula": "Cs2MgFe(CN)6", "space_group": "Fm-3m", "property": "refractive index and optical absorption", "method": {"name": "r²SCAN by independent particles, moved to HSE06's gap, without excitons, local fields, phonons or spin–orbit coupling", "program": "dft"}, "notes": ["The onsets share the error of HSE06's gap. In our tests on eight compounds of Cr, Fe, Co or Ni without moments, HSE06's gap was always wider than the measured one, by 0.5 to 2.3 eV, about as much as it lay above plain r²SCAN's.", "The remaining notes are on the crystal's structure and ground state.", "The gap in r²SCAN is typically 20 to 30% too narrow, by our tests."], "caution": "Some of these results are doubtful; see the notes after them.", "structure": {"cell": {"a": 10.385}, "sites": [["Cs", "8c", 0.25, 0.25, 0.25], ["Mg", "4a", 0, 0, 0], ["Fe", "4b", 0.5, 0.5, 0.5], ["C", "24e", 0.3192, 0, 0], ["N", "24e", 0.2068, 0, 0]], "relaxed_in": "r²SCAN", "starting_structure": "a calculated one from the Materials Project"}, "values": {"refractive_index_at_long_wavelengths": 1.74, "electronic_permittivity": 3.02, "refractive_index_at_589_nm": 1.77, "abbe_number": 38, "onset_of_direct_absorption_at_1_per_μm_eV": 6.05, "onset_above_band_gap_eV": 0.23, "onset_of_direct_absorption_at_10_per_μm_eV": 6.19, "direct_absorption_at_589_nm_per_μm": 0, "efficiency_of_an_ideal_solar_cell_0.5_μm_thick_by_direct_absorption_percent": 0.0}, "ground_state": {"method": "r²SCAN", "program": "dft", "energy_above_hull_meV_per_atom": 0, "magnetic_order": "none"}, "notes_on_the_results": {"notes": ["The shift to HSE06's gap, of 1.25 eV, is probably set by d or f levels. It would then be false for the other transitions, and this spectrum far from the real one.", "Every transition is moved up by 1.25 eV, which makes the least direct gap 6.03 eV, as in HSE06. The band gap in HSE06 is 5.82 eV, and without phonons nothing is absorbed between the two.", "The transition across r²SCAN's least direct gap, at X, is forbidden or nearly so: its Kane energy 2|p|²/m is under 0.01 eV. The first transition at that point whose mean Kane energy is 1 eV or more lies 0.54 eV higher.", "Up to 13 eV, the mean ε₂, smoothed, has 5 peaks, of which the lowest in energy and the most prominent are 4.8 at 6.4 eV, 2.3 at 7.5 eV, 4.9 at 9.1 eV and 3.2 at 12.5 eV.", "Spin–orbit coupling, which is left out, narrows the band gap by 0.05 eV, and may move the onsets by as much.", "If this gap lies between the filled and the empty d levels of Fe, HSE06 may overstate it, since in pyrite it sets such levels over 1 eV farther apart than GW does (Zhang and Jiang, 2021, Front. Chem. 9, 747972). The onsets would then be too high, and the index too low."], "on_the_method": {"known_error": "In our test on pyrite, in which so large a shift was set by d levels, this method put the edge of absorption over 1 eV too high."}}, "run_times": {"this_property": ["HSE06 single point with band energies (16 atoms, 3×3×3 k-mesh, bands at 3 k-points): 13 s on 16 vCPUs (AMD EPYC).", "r²SCAN single point with independent-particle optics, 2 runs (16 atoms, 4×4×4 k-mesh): 10 s (1 k-point for the optics, 39 empty bands) and 96 s (62 empty bands) on 4 vCPUs (AMD EPYC).", "Together these used 11 vCPU-minutes."]}}